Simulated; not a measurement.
{"formula": "Rb2NiPt2O6", "space_group": "C2/m", "property": "relaxed structure and formation energy", "method": {"name": "r²SCAN+U (U = 2.4 eV on Ni)", "program": "our DFT code", "known_error": "On oxides and halides with a U in our tests, it missed measured formation enthalpies by 0.03 eV per atom and volumes by 1% on average. Its competing phases and elements may have used any of our builds. Put on one zero, their energies agreed within 0.13 meV per atom in nine of ten, but about one magnetic run in fifty ended in another state."}, "notes": ["A learned potential took the relaxation's first steps, and DFT finished it. No distortion of lower symmetry was looked for, except any that an order of spins or orbitals brings, so the crystal may be unstable against one.", "The values with spin–orbit coupling rest on a further run, with no atom moved and the spins started along c. All the others leave it out. In our tests on six compounds, our DFT code and VASP differed by 0.01 eV per atom on average in the coupling's effect on the formation energy.", "The hull is built from a list of measured and predicted phases of these elements, in the same method. Most of those were relaxed by a learned potential and then loosely by DFT, which in a few left the potential's cell as it was.", "The energies of the metals with a U, and of O₂, F₂ and Cl₂, each have a shift that is fitted to measured formation enthalpies.", "A label such as O1 counts that element's sites, in the structure's order.", "The formation energy is relative to bcc Rb, Ni's fitted energy, fcc Pt and O₂'s fitted energy.", "Our list of phases has no other structure of this formula, so none was compared.", "In our tests on oxides of divalent Mn or Ni, the gap in r²SCAN with a U was mostly too narrow, by up to 1.8 eV.", "r²SCAN+U can choose the wrong magnetic order, or give one to a crystal that really has none."], "caution": "Some of these results are doubtful; see the notes after them.", "values": {"formation_energy_eV_per_atom": -1.194, "energy_above_hull_meV_per_atom": 0, "band_gap_eV": 2.27, "gap_is_direct": false, "least_direct_gap_eV": 2.3, "density_g_per_cm3": 7.41, "volume_Å3_per_atom": 14.57, "magnetic_order": "ferromagnetic", "kind_of_order_is_decided_in_this_method": false, "net_moment_μB_per_formula_unit": 2.0, "formation_energy_with_spin_orbit_eV_per_atom": -1.209, "band_gap_with_spin_orbit_eV": 2.26, "dimensions_of_bonding": 3, "is_polar": false, "nearest_neighbours_Å": {"Pt–O": 2.04, "Ni–O": 2.09, "Rb–O": 2.8}, "neighbours": {"Rb": "6 O (2 at 2.80, 2 at 2.81 and 2 at 2.83 Å)", "Ni": "6 O (4 at 2.09 and 2 at 2.10 Å) [NiO₆ octahedron, angles 80 to 100°]", "Pt": "6 O (4 at 2.04 and 2 at 2.05 Å) [PtO₆ octahedron, angles 80 to 99°]", "O1": "2 Pt at 2.04 Å, 1 Ni at 2.10 Å and 2 Rb at 2.83 Å", "O2": "2 Pt at 2.04 and 2.05 Å, 1 Ni at 2.09 Å and 2 Rb at 2.80 and 2.81 Å"}, "shortest_distances_of_other_pairs_Å": {"Rb–Rb": 3.11, "Ni–Pt": 3.13, "Pt–Pt": 3.13, "Rb–Ni": 3.61, "Rb–Pt": 3.62}, "lowest_mixture_of_other_formulas": [{"formula": "Rb2Pt3O7", "space_group": "P-1", "share_of_atoms": 0.436, "formation_energy_eV_per_atom": -1.048, "structure_is_by_analogy": true}, {"formula": "Rb3Pt2O6", "space_group": "R-3", "share_of_atoms": 0.3, "formation_energy_eV_per_atom": -1.21, "structure_is_by_analogy": true}, {"formula": "NiO", "space_group": "Fm-3m", "share_of_atoms": 0.182, "formation_energy_eV_per_atom": -1.234, "structure_is_from": "the Materials Project"}, {"formula": "Rb3Pt2O4", "space_group": "Cmcm", "share_of_atoms": 0.082, "formation_energy_eV_per_atom": -1.249, "structure_is_by_analogy": true}], "energy_above_that_mixture_meV_per_atom": -47}, "structure": {"cell": {"a": 5.425, "b": 9.421, "c": 6.506, "beta": 105.4}, "sites": [["Rb", "4g", 0, 0.1652, 0], ["Ni", "2c", 0, 0, 0.5], ["Pt", "4h", 0, 0.3338, 0.5], ["O", "4i", 0.2915, 0, 0.3421], ["O", "8j", 0.2198, 0.17, 0.6563]], "relaxed_in": "r²SCAN+U (U = 2.4 eV on Ni)", "before_relaxation": {"source": "a guess, made by putting other elements into another crystal's structure, and relaxing or resizing it with learned potentials", "space_group": "C2/m", "cell": {"a": 5.425, "b": 9.422, "c": 6.513, "beta": 105.51}, "sites": [["Rb", "4g", 0, 0.1651, 0], ["Ni", "2c", 0, 0, 0.5], ["Pt", "4h", 0, 0.3339, 0.5], ["O", "4i", 0.2885, 0, 0.3423], ["O", "8j", 0.2194, 0.169, 0.6564]]}}, "notes_on_the_results": {"notes": ["Another state ties with parallel spins, which are shown by convention.", "The lowest orders that were compared lie within 1 meV per magnetic atom of each other, so in this method the crystal would order only below about 10 K, if at all, unless other pairs of spins couple more strongly.", "Through its 6 O, Ni shares edges with 6 Pt. Through its 6 O, Pt shares edges with 3 Ni and 3 Pt. That count leaves out Rb.", "The relaxed crystal is itself among the listed phases, one built by analogy with a form of Na₂NiPt₂O₆.", "The magnetic order is undecided, since the lowest states are too close to rank with confidence.", "The gap depends on the order: in r²SCAN+U and on the same k-points, another state, with opposed spins and no net moment, has a gap that is 0.05 eV wider.", "Occupations of the d shells' natural orbitals, out of 1 for each spin, with U = 2.4 eV on Ni: Ni, majority 1.00 × 5 and minority 1.00 × 2, 0.99, 0.15 × 2.", "The band gap is indirect, from a point near k = (0.42, 0.75, −0.1) to a point near k = (0.65, 0.01, −0.38). Both edges of the gap belong to the majority spin. The least direct gap within one spin lies at a point near k = (0.63, 0.03, −0.42). Here k is in the reciprocal axes of the conventional cell."]}, "run_times": {"relaxation_and_ground_state": ["The learned potential PET-OMat, first guess at the structure, which DFT may not use (11 atoms): 8 s on 4 vCPUs (AMD EPYC).", "Our DFT code, r²SCAN+U single point, 6 runs (11 atoms, 80 k-points): from 11 s (light settings) to 22 s (spin-polarised) on 4 vCPUs (Intel Xeon), summing to 93 s.", "Our DFT code, r²SCAN+U single point, 8 runs (spin-polarised): from 10 s (22 atoms, 40 k-points, light settings) to 40 s (22 atoms, 120 k-points) on 16 vCPUs, summing to 2.3 min.", "Our DFT code, r²SCAN+U relaxation (11 atoms, 80 k-points, spin-polarised, 4 steps): 11 s on 16 vCPUs (Intel Xeon).", "Our DFT code, r²SCAN+U single point with band energies, 3 runs (11 atoms, 240 k-points, spin-polarised): from 25 s (bands at 51 k-points) to 35 s (bands at 117 k-points) on 16 vCPUs (Intel Xeon), summing to 87 s.", "Our DFT code, r²SCAN+U single point with band energies (11 atoms, 40 k-points, bands at 23 k-points, spin-polarised): 17 s on 4 vCPUs (Intel Xeon).", "Our DFT code, r²SCAN+U+SOC single point with band energies (11 atoms, 40 k-points, bands at 23 k-points): 14 s on 16 vCPUs (AMD EPYC).", "Together these used 74 vCPU-minutes."]}}